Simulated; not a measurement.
{"formula": "Te", "space_group": "P3_121", "property": "relaxed structure and ground state", "method": {"name": "MS2", "program": "VASP 6.6.1", "in_general": "The crystal is relaxed with density functional theory in VASP, a plane-wave PAW code, using MS2, a meta-GGA functional, with spin. DFT starts from a learned potential's guess (PET-MAD or PET-OMat) where that lies near the starting structure, and from the starting structure too where the guess goes far. A few collinear magnetic orders are tried wherever a moment survives, and the relaxation keeps the starting symmetry unless such an order lowers it. All this is at 0 K, for perfectly ordered crystals, without zero-point energy, spin–orbit coupling, a Hubbard U or long-range dispersion forces. VASP gives the energies, forces and stresses, and our own optimiser moves the atoms and the cell, with the stress corrected for the finite cutoff. In our tests, runs on one structure settled in states up to 0.17 eV per atom apart, and volumes were up to 8% too small.", "caveats": ["Spin–orbit coupling, which is left out, may narrow or close this gap. In our tests on 257 tellurides, pooled over methods from PBE and r²SCAN to hybrids and G₀W₀, it took 0.2 eV off the gap in the median, and up to 0.6."]}, "values": {"volume_Å3_per_atom": 32.63, "density_g_per_cm3": 6.49, "formation_energy_eV_per_atom": 0.0, "band_gap_eV": 0.1, "least_direct_gap_eV": 0.12, "magnetic_order": "none"}, "structure": {"cell": {"a": 4.354, "c": 5.961}, "sites": [["Te", "3a", 0.2751, 0, "1/3"]], "relaxed_in": "MS2", "starting_structure": "a measured one from the Crystallography Open Database", "before_relaxation": {"space_group": "P3_121", "cell": {"a": 4.457, "c": 5.929}, "sites": [["Te", "3a", 0.2633, 0, "1/3"]]}}, "measured": ["Measured at an unlisted temperature: a = 4.457 Å and c = 5.929 Å (Cherin and Unger, Acta Crystallographica 23, 670, 1967; COD 2310839). The relaxed volume is 4.0% smaller. In the measured cell, the relaxed fractional coordinates put every atom within 0.06 Å of its measured place."], "notes_on_the_results": {"notes": ["Relaxed Te: space group P3_121, 3 atoms in the primitive cell, 32.63 Å³ per atom, 6.49 g/cm³", "Neighbours: Te has 6 Te (2 at 2.87 and 4 at 3.40 Å, the nearest two 103° apart).", "The strongest bonds, judged by their lengths, form chains, and the shortest contact between those is Te–Te at 3.40 Å.", "Formation energy: 0.000 eV per atom, from trigonal Te (space group P3_121).", "Magnetism: no moments survive from a start with parallel spins.", "Band gap (MS2): 0.10 eV, indirect, from a point near k = (0.33, 0.33, 0.48) to H. At their nearest, the two edges' k-points lie 0.03 Å⁻¹ apart. The least direct gap is 0.12 eV, at a point near k = (0.33, 0.33, 0.49). Spin–orbit coupling, which is left out, may narrow or close this gap. In our tests on 257 tellurides, pooled over methods from PBE and r²SCAN to hybrids and G₀W₀, it took 0.2 eV off the gap in the median, and up to 0.6. Here k is in the reciprocal axes of the conventional cell."]}, "run_times": {"this_calculation": ["VASP, MS2 single point (3 atoms, 48 k-points, spin-polarised, light settings): 27 s on 4 vCPUs (AMD EPYC).", "The learned potential PET-OMat, finite-difference Hessian to precondition DFT's relaxation, 3 runs (3 atoms): 8 to 9 s each on 4 vCPUs (AMD EPYC), summing to 26 s.", "VASP, MS2 relaxation, 3 runs (3 atoms, 5 steps): from 73 s (48 k-points) to 94 s (240 k-points) on 4 vCPUs (AMD EPYC), summing to 4.2 min.", "VASP, MS2 single point with band energies (3 atoms, 240 k-points, bands at 166 k-points): 2.9 min on 4 vCPUs (AMD EPYC).", "Together these used 32 vCPU-minutes."]}}